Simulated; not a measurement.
{"formula": "Ti6NiPd5", "space_group": "C2/m", "property": "Bader charges", "method": {"name": "r²SCAN, with Bader's analysis of the density", "program": "our DFT code", "known_error": "In our tests on over 100 crystals, our DFT code's and VASP's mean charges of an element differed by 0.01 e in the median, and by about 0.3 e at most, in perchlorates, where our DFT code's match a calculation with all the electrons."}, "notes": ["Sites are numbered by element in the order of the structure's list, and are given only where an element's atoms differ by 0.05 e or more.", "A Bader charge is not an oxidation state: in a salt it's usually smaller, and in an alloy it also counts how the atoms share the space.", "Our own script averages the atoms' charges, and gives any maximum of the density on a bond between two like atoms of a non-metal or metalloid to those atoms.", "Electrons between the atoms, as in an electride, count as an atom's unless the density has a maximum there.", "The remaining notes are on the crystal's structure and ground state.", "r²SCAN can give a metal moments that are too large, or that the real one lacks, and can choose the wrong order."], "structure": {"cell": {"a": 13.59, "b": 5.635, "c": 4.731, "beta": 92.59}, "sites": [["Ti", "4g", 0, 0.2428, 0], ["Ti", "8j", 0.1615, 0.2456, 0.6691], ["Ni", "2c", 0, 0, 0.5], ["Pd", "2d", 0, 0.5, 0.5], ["Pd", "4i", 0.1678, 0, 0.1798], ["Pd", "4i", 0.3313, 0, 0.8287]], "relaxed_in": "r²SCAN", "starting_structure": "a calculated one from the Alexandria database"}, "values": {"mean_charges_e": {"Ti": 1.24, "Ni": -1.03, "Pd": -1.29}, "charges_of_unlike_sites_e": {"Ti1": 1.21, "Ti2": 1.26, "Pd1": -1.38, "Pd2": -1.3, "Pd3": -1.23}, "mean_basin_volumes_Å3": {"Ti": 10.7, "Ni": 16.4, "Pd": 20.0}}, "ground_state": {"method": "r²SCAN", "program": "our DFT code", "energy_above_hull_meV_per_atom": 33, "magnetic_order": "antiferromagnetic"}, "run_times": {"this_property": ["Our DFT code, r²SCAN single point with Bader charges (24 atoms, 288 k-points, spin-polarised): 92 s on 16 vCPUs (Intel Xeon)."]}}